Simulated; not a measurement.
{"formula": "La4Ni3Ag", "space_group": "Pmm2", "property": "Bader charges", "method": {"name": "r²SCAN, with Bader's analysis of the density", "program": "our DFT code", "known_error": "In our tests on over 100 crystals, our DFT code's and VASP's mean charges of an element differed by 0.01 e in the median, and by about 0.3 e at most, in perchlorates, where our DFT code's match a calculation with all the electrons."}, "notes": ["Sites are numbered by element in the order of the structure's list, and are given only where an element's atoms differ by 0.05 e or more.", "A Bader charge is not an oxidation state: in a salt it's usually smaller, and in an alloy it also counts how the atoms share the space.", "Our own script averages the atoms' charges, and gives any maximum of the density on a bond between two like atoms of a non-metal or metalloid to those atoms.", "Electrons between the atoms, as in an electride, count as an atom's unless the density has a maximum there."], "structure": {"cell": {"a": 3.974, "b": 4.707, "c": 10.362}, "sites": [["La", "1a", 0, 0, 0], ["La", "1b", 0, 0.5, 0.2958], ["La", "1c", 0.5, 0, 0.4902], ["La", "1d", 0.5, 0.5, 0.7503], ["Ni", "1a", 0, 0, 0.692], ["Ni", "1b", 0, 0.5, 0.5586], ["Ni", "1c", 0.5, 0, 0.2141], ["Ag", "1d", 0.5, 0.5, 0.0653]], "relaxed_in": "r²SCAN", "starting_structure": "a calculated one from the Alexandria database"}, "values": {"mean_charges_e": {"La": 1.17, "Ni": -1.17, "Ag": -1.18}, "charges_of_unlike_sites_e": {"La1": 1.25, "La2": 1.15, "La3": 1.1, "La4": 1.18}, "mean_basin_volumes_Å3": {"La": 24.7, "Ni": 22.5, "Ag": 27.6}}, "ground_state": {"method": "r²SCAN", "program": "our DFT code", "energy_above_hull_meV_per_atom": 31, "magnetic_order": "none"}, "run_times": {"this_property": ["Our DFT code, r²SCAN single point with Bader charges (8 atoms, 480 k-points): 65 s on 4 vCPUs (AMD EPYC)."]}}